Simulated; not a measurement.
{"formula": "CrHfN2", "space_group": "I4_1/amd", "property": "band gap", "method": {"name": "HSE06, without phonons or spin–orbit coupling", "program": "dft", "known_error": "In our tests HSE06 left no gap in two magnets that are measured to have one of about 1 eV or more."}, "notes": ["The calculation keeps the crystal's symmetry, so it could miss a gap that needs orbitals or charges to order, or atoms to pair.", "The remaining notes are on the crystal's structure and ground state.", "r²SCAN can give a metal moments that are too large, or that the real one lacks, and can choose the wrong order.", "r²SCAN puts the magnetic metals Cr, Fe and Co too low in energy beside many of their compounds, so this crystal's energy above the hull may be too high."], "values": {"band_gap_eV": 0.0}, "structure": {"origin_choice": 2, "cell": {"a": 4.419, "c": 8.648}, "sites": [["Cr", "4a", 0, 0.75, 0.125], ["Hf", "4b", 0, 0.25, 0.375], ["N", "8e", 0, 0.25, 0.1204]], "relaxed_in": "r²SCAN", "starting_structure": "a calculated one from the Alexandria database"}, "ground_state": {"method": "r²SCAN", "program": "dft", "energy_above_hull_meV_per_atom": 38, "band_gap_eV": 0.0, "band_gap_with_spin_orbit_eV": 0.0, "magnetic_order": "ferromagnetic"}, "notes_on_the_results": {"notes": ["Neither spin has a gap at the Fermi level in HSE06."]}, "run_times": {"this_property": ["HSE06 single point with band energies, 2 runs (8 atoms, 6×6×6 k-mesh, bands at 7 k-points, spin-polarised): 34 to 39 s each on 16 vCPUs (AMD EPYC).", "PBEsol+U single point, 2 runs (8 atoms, 32 k-points, spin-polarised): 5 s each on 4 vCPUs (AMD EPYC).", "PBEsol+U search for the lowest filling of the orbitals (8 atoms, 32 k-points, spin-polarised, light settings): 4 s on 4 vCPUs (AMD EPYC).", "Together these used 20 vCPU-minutes."]}}